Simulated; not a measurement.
{"formula": "ZnBr2", "space_group": "I4_1/acd", "property": "point defect", "of": {"defect": "Li on Zn's site"}, "method": {"name": "HSE06 supercell at one k-point, with the atoms held where r²SCAN+rVV10 left them after a search in PBEsol, and corrected for its size", "program": "VASP 6.6.1, with our DFT code for the band gap and the permittivities, and pydefect 0.10.1 for the correction"}, "notes": ["Charges from +1 to −1 were calculated, in a supercell of 48 atoms whose images lie 11.2 Å apart. There, at one mean-value k-point, away from Γ, VASP relaxed nine defect structures with PBEsol, and then, with r²SCAN+rVV10, the best at each charge that the defect held. A relaxation stops, often at its first step in the second functional, once it is predicted to gain under 4 meV more in the first or 8 meV in the second, and that gain is counted. One that runs out of steps may have up to 50 meV left. The size correction (after Kumagai and Oba) uses a static permittivity of 4.9 to 5.4 by axis.", "The remaining notes are on the crystal's structure and ground state.", "The gap of a halide in r²SCAN+rVV10 is typically 25 to 35% too narrow, by our tests."], "caution": "Some of these results are doubtful; see the notes after them.", "values": {"stable_charges": null, "transition_levels": null}, "structure": {"origin_choice": 2, "cell": {"a": 11.204, "c": 21.837}, "sites": [["Zn", "32g", 0.1159, 0.1244, 0.3128], ["Br", "16d", 0, 0.25, 0.0042], ["Br", "16e", 0.2429, 0, 0.25], ["Br", "32g", 0.0082, -0.0015, 0.8755]], "relaxed_in": "r²SCAN+rVV10", "starting_structure": "a measured one from the Crystallography Open Database"}, "ground_state": {"method": "r²SCAN+rVV10", "program": "our DFT code", "energy_above_hull_meV_per_atom": 0, "magnetic_order": "none"}, "notes_on_the_results": {"notes": ["VASP then ran HSE06 on three of the defect's structures and on the perfect cell, with the atoms held. Those are the states that were stable in r²SCAN or might become so, and the hybrid hasn't tested any other charge. The valence-band top is the perfect cell's highest level, moved by r²SCAN's step from its k-point to the true top, and the gap of 4.5 eV is HSE06's by our DFT code.", "Its levels in HSE06 aren't settled, since not every run finished soundly.", "Counting from the valence-band top, the study from r²SCAN+rVV10's energies, in the same gap, has (+1/0) at 0.02 eV; (0/−1) at 0.82 eV. Not all of that study's levels are settled.", "These further numbers aren't settled. By HSE06's own states, at 0 and −1, (0/−1) lies 0.84 eV above the valence-band top.", "Another form of this crystal is 1 meV per atom lower, so this one may be unstable to a distortion that this supercell can't hold."], "on_the_method": {"known_error": "Only two deep acceptors' levels were checked, which were 0.06 and 0.13 eV deeper than measured."}}, "run_times": {"this_property": ["Our DFT code, r²SCAN single point (48 atoms, 2×2×2 k-mesh): 24 s on 4 vCPUs (AMD EPYC).", "Our DFT code, r²SCAN single point (48 atoms, 32 k-points): 14 s on 16 vCPUs (AMD EPYC).", "Our DFT code, r²SCAN single point with band energies, 3 runs (48 atoms): from 7 s (2×2×2 k-mesh, bands at 3 k-points) to 24 s (2×2×2 k-mesh, bands at 20 k-points) on 16 vCPUs (AMD EPYC), summing to 40 s.", "Our DFT code, HSE06 single point (48 atoms, 9 k-points): 2.9 min on 32 vCPUs (Intel Xeon).", "Our DFT code, r²SCAN DFPT Γ-point phonons, permittivity and Born charges with their ground state (48 atoms, 2×2×2 k-mesh, further k-points of its own for the field's response): 82 s on 16 vCPUs (AMD EPYC).", "pydefect, finite-size charge corrections, 9 runs: 1 to 3 s each on 4 vCPUs, summing to 18 s.", "Its runs, timed or not, include those on the perfect crystal, and the semilocal search for the defect's structures."]}}